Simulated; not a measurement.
{"material": "GaN with Y on 16.7% of the cation sites, as a (0001) film at 0% biaxial strain", "series": ["GaN with 8 X on cation sites, in a cell of 48 formula units, as a film at 0% strain: the element X changes", "Wurtzites with 8 Y on cation sites, in a cell of 48 formula units, as a film at 0% strain: the host changes", "GaN with n Y on cation sites, in a cell of 48 formula units, as a film at 0% strain: the number n changes", "GaN with 8 Y on cation sites, in a cell of 48 formula units, as a film: the strain changes"], "method": "Plane-wave PAW DFT in our DFT code, with static nuclei, in a neutral periodic cell of 48 formula units, Ga40Y8N48. Structures were searched with the learned potential PET-MAD, which also proposed the steps, and relaxed on r²SCAN+rVV10's forces at the k-point (¼, ¼, ¼). Values in r²SCAN, PBEsol and LDA are each relaxed again in that functional, on its own lattice, and HSE06's are single points on the r²SCAN+rVV10 structures. Energies, gaps and charges are taken on four k-points that include Γ, after a search for lower electronic states, which also tries spin in the main method, and in the others if the gap is narrow. A gap is between the last filled and the first empty level there, a defect's included. The smooth cutoff is centred at 570 eV, or 510 eV in HSE06. The film is a bulk cell with no surfaces, whose plane is held at this strain from the same composition's stress-free wurtzite phase (positive is tensile). Its height is free. The cations are in one fixed quasi-random arrangement. Coordinations are Hoppe's effective ones, with their weighted bond lengths. The layered structure is the wurtzite's own cell, relaxed with each column's mean buckling held at zero, so it needn't be a minimum. Two cells' levels are lined up by the mean electrostatic potential at their N atoms. There is no vibrational, surface or interface energy.", "known_errors": ["The checks against measurements give mean differences, for r²SCAN+rVV10 unless another method is named. Our marks were set beforehand. A value's is in brackets, and changes between compositions or stresses have to be within 50% of their size, with 80% going the right way.", "The lattice constant a, against AlScN and GaScN films: 0.8% off on 13 values (mark 1%); the changes are 31% off; 9 of 9 go the right way. This met our marks.", "The ratio c/a, against AlScN, AlBN, GaScN and ZnMgO films: 0.9% off on 20 values (mark 1.5%); the changes are 33% off; 12 of 12 go the right way. This met our marks.", "The HSE06 gap, against AlScN, AlBN, AlYN and ZnMgO films: 12% off on 13 values (mark 10%); the changes are 39% off; 7 of 8 go the right way. This missed our marks.", "The dopant's share past which rock salt is lower than wurtzite, against where it first appears in films: 33% off on 4 values (mark 25%). This missed our marks. It's 49% against 35 to 40% in AlScN, 37% against 58% in ZnMgO, and 19% against 30% in AlCrN.", "Other dopants weren't checked, nor the effects of vacancies or strain.", "VASP's r²SCAN+rVV10 differs by 1% on 7 energies (of 339 meV per formula unit on average).", "In undoped crystals, on 33 energies (of 350 meV per formula unit on average), the differences from the RPA are 3% for r²SCAN+rVV10, 5% for r²SCAN, 9% for PBEsol, 6% for LDA and 4% for HSE06.", "A doped cell's stress-free phases are searched twice, the second time harder. So a lower form may remain.", "Another quasi-random arrangement of the dopants changed 36 energies between phases by 5% on average, and 27 meV per formula unit at most."], "energy_over_the_wurtzite_phase_meV_per_formula_unit": {"layered hexagonal (held flat)": {"r²SCAN+rVV10": 446.6, "r²SCAN": 439.5, "PBEsol": 420.2, "LDA": 442.2, "HSE06": 445.4, "methods_agree_on_the_sign": "yes"}}, "lowest_of_these": {"r²SCAN+rVV10": "wurtzite", "r²SCAN": "wurtzite", "PBEsol": "wurtzite", "LDA": "wurtzite", "HSE06": "wurtzite"}, "changes": {"from": "GaN with Y on 16.7% of the cation sites, stress-free", "the layered hexagonal (held flat) phase's energy over the wurtzite phase's, in meV per formula unit": {"r²SCAN+rVV10": 88.1, "r²SCAN": 74.6, "PBEsol": 88.4, "LDA": 97.9, "HSE06": 84.9, "methods_agree_on_the_sign": "yes"}, "the wurtzite phase's gap, in eV": {"r²SCAN+rVV10": 0.0, "r²SCAN": 0.0, "PBEsol": 0.0, "LDA": 0.0, "HSE06": 0.0, "methods_agree_on_the_sign": "too close to tell"}, "the wurtzite phase's last filled and first empty levels, in eV": {"HSE06": [0.0, 0.0]}}, "phases": {"wurtzite": {"search": "PET-MAD relaxed 17 starts, of which 17 kept this phase, and r²SCAN+rVV10 refined 1.", "r²SCAN+rVV10": {"a_A": 3.284, "c_A": 5.246, "c_over_a": 1.597, "mean_u": 0.3821, "least_and_most_buckling_of_a_column_A": [0.3, 0.71], "volume_per_cation_site_A3": 24.51, "by_element": {"Ga": {"coordination": 4.0, "bond_A": 1.959, "bader_charge_e": 1.64}, "Y": {"coordination": 4.0, "bond_A": 2.214, "bader_charge_e": 2.0}, "N": {"coordination": 3.8, "bond_A": 1.978, "bader_charge_e": -1.7}}, "mean_stress_in_the_plane_GPa": 0.0}, "r²SCAN": {"a_A": 3.292, "c_A": 5.258}, "PBEsol": {"a_A": 3.287, "c_A": 5.25}, "LDA": {"a_A": 3.257, "c_A": 5.203}, "gap_eV": {"r²SCAN+rVV10": 2.33, "r²SCAN": 2.33, "PBEsol": 1.89, "LDA": 2.07, "HSE06": 3.16}}, "layered hexagonal (held flat)": {"r²SCAN+rVV10": {"a_A": 3.284, "c_A": 5.136, "c_over_a": 1.564, "mean_u": 0.5, "least_and_most_buckling_of_a_column_A": [0.0, 0.0], "volume_per_cation_site_A3": 23.99, "by_element": {"Ga": {"coordination": 3.1, "bond_A": 1.867, "bader_charge_e": 1.66}, "Y": {"coordination": 4.2, "bond_A": 2.19, "bader_charge_e": 2.0}, "N": {"coordination": 2.9, "bond_A": 1.883, "bader_charge_e": -1.72}}, "mean_stress_in_the_plane_GPa": -15.0}, "r²SCAN": {"a_A": 3.292, "c_A": 5.205}, "PBEsol": {"a_A": 3.287, "c_A": 5.126}, "LDA": {"a_A": 3.257, "c_A": 5.064}, "gap_eV": {"r²SCAN+rVV10": 2.09, "r²SCAN": 2.06, "PBEsol": 1.64, "LDA": 1.88, "HSE06": 2.87}, "last_filled_and_first_empty_levels'_shifts_from_the_wurtzite_phase_eV": {"HSE06": [0.39, 0.1]}}}, "r²SCAN+rVV10_structure_of_the_wurtzite_phase": {"cell_A": [[9.853, 0.0, 0.0], [0.0, 11.378, 0.0], [0.0, 0.0, 10.493]], "fractional_positions": {"Ga": "0.0020 0.0008 0.9998; 0.1626 0.2470 0.9980; 0.9975 0.1624 0.2489; 0.1614 0.4082 0.2472; 0.9930 0.9999 0.5004; 0.1558 0.2501 0.4993; 0.9970 0.1667 0.7495; 0.1633 0.4102 0.7526; 0.0084 0.5042 0.9964; 0.1569 0.7560 0.0023; 0.0030 0.6749 0.2504; 0.1570 0.9248 0.2480; 0.9942 0.4997 0.5070; 0.1554 0.7563 0.5006; 0.9963 0.6679 0.7490; 0.1572 0.9213 0.7533; 0.3278 0.9994 0.0023; 0.4987 0.2517 0.0053; 0.3289 0.1741 0.2455; 0.5084 0.4018 0.2517; 0.5061 0.2438 0.4950; 0.3287 0.1588 0.7527; 0.3300 0.4899 0.0148; 0.4980 0.7525 0.9988; 0.5039 0.9262 0.2530; 0.5084 0.7533 0.5080; 0.4989 0.9192 0.7496; 0.8338 0.2517 0.9948; 0.6705 0.1604 0.2547; 0.6750 0.9969 0.5026; 0.8336 0.2498 0.5054; 0.6689 0.1639 0.7441; 0.8406 0.4193 0.7545; 0.6645 0.4998 0.0000; 0.8436 0.7502 0.9973; 0.8395 0.9200 0.2537; 0.6766 0.5003 0.5110; 0.8350 0.7492 0.5061; 0.6759 0.6725 0.7534; 0.8412 0.9146 0.7476", "Y": "0.3318 0.0043 0.4907; 0.5065 0.4020 0.7491; 0.3259 0.6725 0.2331; 0.3288 0.4916 0.4798; 0.3269 0.6708 0.7541; 0.6682 0.0023 0.9925; 0.8448 0.4127 0.2471; 0.6694 0.6741 0.2488", "N": "0.9973 0.0046 0.1865; 0.1584 0.2464 0.1844; 0.9945 0.1633 0.4385; 0.1336 0.4056 0.4304; 0.9975 0.0052 0.6874; 0.1635 0.2453 0.6895; 0.9978 0.1655 0.9363; 0.1671 0.4119 0.9413; 0.0252 0.5166 0.1797; 0.1463 0.7698 0.1838; 0.9967 0.6634 0.4397; 0.1439 0.9138 0.4319; 0.0039 0.5006 0.6947; 0.1436 0.7633 0.6856; 0.0035 0.6656 0.9346; 0.1646 0.9193 0.9412; 0.3304 0.0057 0.1971; 0.5043 0.2391 0.1909; 0.3288 0.1932 0.4293; 0.5283 0.4058 0.4421; 0.3265 0.9949 0.7016; 0.4964 0.2185 0.6772; 0.3323 0.1668 0.9423; 0.4950 0.4172 0.9581; 0.3360 0.4743 0.2075; 0.5006 0.7755 0.1785; 0.3323 0.6871 0.4545; 0.5208 0.9114 0.4383; 0.3204 0.4885 0.6892; 0.5180 0.7584 0.6928; 0.3271 0.6606 0.9751; 0.4798 0.9102 0.9334; 0.6719 0.9994 0.2032; 0.8321 0.2301 0.1800; 0.6729 0.1618 0.4423; 0.8338 0.4151 0.4582; 0.6725 0.9976 0.6962; 0.8332 0.2523 0.6925; 0.6637 0.1896 0.9277; 0.8384 0.4203 0.9461; 0.6550 0.4919 0.1826; 0.8518 0.7622 0.1819; 0.6698 0.6640 0.4593; 0.8348 0.9127 0.4425; 0.6854 0.5099 0.6973; 0.8371 0.7520 0.6916; 0.6689 0.6692 0.9452; 0.8534 0.9086 0.9316"}}, "run_times": ["one phase's search with PET-MAD, and its r²SCAN+rVV10 relaxations in our DFT code (96 atoms): 162 s on 4 vCPUs (AMD EPYC).", "one phase's search with PET-MAD, and its r²SCAN+rVV10 relaxations in our DFT code (96 atoms): 152 s on 8 vCPUs (AMD EPYC).", "one phase's r²SCAN+rVV10 relaxations in our DFT code as a clamped film, with starts and steps from PET-MAD (96 atoms): 259 s on 8 vCPUs (Intel Xeon).", "one route's r²SCAN+rVV10 relaxations and elastic bands in our DFT code, with starts and steps from PET-MAD (96 atoms): 1,339 s on 8 vCPUs (Intel Xeon).", "r²SCAN+rVV10 single points in our DFT code, with a search for lower electronic states and Bader charges (96 atoms): 518 s on 8 vCPUs (AMD EPYC).", "the phases, bands and saddle relaxed again in r²SCAN, in our DFT code, with steps from PET-MAD (96 atoms): 587 s on 8 vCPUs (AMD EPYC).", "r²SCAN single points in our DFT code, with a search for lower electronic states (96 atoms): 347 s on 8 vCPUs (Intel Xeon).", "the phases, bands and saddle relaxed again in PBEsol, in our DFT code, with steps from PET-MAD (96 atoms): 429 s on 8 vCPUs (AMD EPYC).", "PBEsol single points in our DFT code, with a search for lower electronic states (96 atoms): 112 s on 8 vCPUs (Intel Xeon).", "the phases, bands and saddle relaxed again in LDA, in our DFT code, with steps from PET-MAD (96 atoms): 1,225 s on 8 vCPUs (Intel Xeon).", "LDA single points in our DFT code, with a search for lower electronic states (96 atoms): 119 s on 8 vCPUs (Intel Xeon).", "HSE06 single points in our DFT code, with a search for lower electronic states (96 atoms): 31 s on one H100."]}